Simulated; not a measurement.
{"formula": "GdCuGa3", "space_group": "I4mm", "property": "orbital make-up of the electronic states", "method": {"name": "r²SCAN, with Löwdin's projections of the states", "program": "our DFT code", "known_error": "In our tests on 61 crystals, our DFT code and VASP agreed within 0.05 eV on a centre and 1 point on a share nine times in ten, but another choice of orbitals often changes a share by 10 to 60% of itself, and typically moves a centre by 0.1 eV, or by 0.3 for an early metal's d and 0.7 for a metal's p."}, "notes": ["Our DFT code projects the states on free atoms' orbitals, made orthogonal by Löwdin's method, and our own script averages over energy, so counts and shares are approximate.", "A shell's centre is the mean energy of the middle 80% of its filled states, over all its element's atoms, and its marks are the means around their 10% and 90% points. Its count includes its share of the bonds, so a formally empty shell has one too.", "r²SCAN puts Gd's filled 4f states about 3 eV too high, and its empty ones too low.", "Energies are from the Fermi level, and states are counted down to −12 eV, or −17 for Gd 5d, Ga 4s and Ga 4p. A shell may have gaps between its marks, so its centre is a mean and needn't be a level. Weight in a distant band can pull a mark far out, and the centre too.", "Densities of states are of both spins, and are converged to about 5%, except beside narrow peaks and in dips. Those at the Fermi level are averaged over about 0.1 eV, so beside a steep edge they take in its tail.", "The rest of the states lies in shells that aren't named, such as most elements' outer s, or in no orbital, as between the atoms. Most metals' empty p shells aren't projected on, so their neighbours' counts and shares take in part of that weight.", "The d shell of Gd is wide enough to take in part of the neighbours' states, so its weight in the filled states and at the Fermi level can be too high.", "These states are calculated without spin–orbit coupling, which would split Gd 4f.", "The remaining notes are on the crystal's structure and ground state.", "r²SCAN can choose the wrong magnetic order in a metal."], "caution": "The crystal's structure or ground state is in some doubt; see the notes after the results.", "values": {"filled_shells": {"Gd 5d": {"electrons_per_atom": 2.2, "centre_eV": -2.53, "lower_mark_eV": -7.1, "upper_mark_eV": -0.4}, "Gd 4f": {"electrons_per_atom": 7.1, "centre_eV": -5.6, "lower_mark_eV": -5.7, "upper_mark_eV": -5.5}, "Cu 3d": {"electrons_per_atom": 9.7, "centre_eV": -3.73, "lower_mark_eV": -4.5, "upper_mark_eV": -2.8}, "Ga 4s": {"electrons_per_atom": 1.1, "centre_eV": -6.74, "lower_mark_eV": -10.2, "upper_mark_eV": -2.3}, "Ga 4p": {"electrons_per_atom": 2.2, "centre_eV": -3.51, "lower_mark_eV": -8.3, "upper_mark_eV": -0.8}}, "states_at_the_fermi_level_per_eV_per_atom": 0.26, "mean_states_per_eV_per_atom_in_ranges_from_the_fermi_level": {"−1.5 to 0 eV": 0.38, "−0.3 to 0 eV": 0.31, "0 to 0.3 eV": 0.19, "0 to 1.5 eV": 0.63}, "shares_at_the_fermi_level_percent": {"Ga 4p": 45, "Gd 5d": 35, "Ga 4s": 6, "Cu 3d": 5, "Gd 4f": 3, "the rest": 5}, "states_at_the_fermi_level_per_eV_per_atom_of_its_element": {"Gd 5d": 0.45, "Gd 4f": 0.041, "Cu 3d": 0.069, "Ga 4s": 0.026, "Ga 4p": 0.19}}, "structure": {"cell": {"a": 4.109, "c": 10.532}, "sites": [["Gd", "2a", 0, 0, 0], ["Cu", "2a", 0, 0, 0.3712], ["Ga", "2a", 0, 0, 0.5936], ["Ga", "4b", 0, 0.5, 0.2491]], "relaxed_in": "r²SCAN", "starting_structure": "a calculated one from the Open Quantum Materials Database"}, "ground_state": {"method": "r²SCAN", "program": "our DFT code", "energy_above_hull_meV_per_atom": 0, "magnetic_order": "antiferromagnetic", "kind_of_order_is_decided_in_this_method": false}, "notes_on_the_results": {"notes": ["Within 1.5 eV of the Fermi level the density of states, per eV and atom and averaged over about 0.1 eV, is highest (4.26) at the upper end of that range. Within 1.5 eV of the Fermi level it is lowest (0.18) at +0.20 eV.", "The remaining notes are on the crystal's structure and ground state.", "Learned potentials relaxed some other structures of this formula and put them higher, and DFT didn't calculate them, so one may still be lower.", "The magnetic order is undecided, since the lowest states are too close to rank with confidence."]}, "run_times": {"this_property": ["Our DFT code, r²SCAN single point with density of states (10 atoms, 324 k-points, 1,792-point k-mesh for the density of states, spin-polarised): 65 s on 16 vCPUs (AMD EPYC)."]}}